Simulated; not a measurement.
{"material": "amorphous Al₀.₆Ti₀.₄O₁.₇ on GaN", "family": "amorphous insulators on GaN and silicon carbide", "design": {"channel": "GaN", "host": "Al", "guest": "Ti", "share": 0.4, "nitrogen": 0}, "what": "one periodic stack of amorphous Al₀.₆Ti₀.₄O₁.₇ and GaN(0001), with two interfaces", "formula": "Al26Ga120Ti17H18N120O82", "method": "Quenched from the melt with the learned potential PET-MAD, and partly relaxed in r²SCAN with the channel's inner planes held. The barriers use this stack's line-up, HSE06 edges for the channel, and dielectric-dependent PBE0 edges for the vibrating glass. The channel is two mirrored halves, whose backs are capped with hydrogen and face each other across a gap.", "check_against_measurements": {"summary": "Barriers for holes were compared with 18 photoemission values from three groups, mostly of simple oxides on GaN. A change of insulator within one group's values was 0.63 eV off, against 1.03 eV for predicting no change, but among the metal oxides alone it was hardly better than predicting no change. Barriers for electrons failed the same check (1.6 eV off, no better than no change), and oxynitrides, the interface's own dipole and the other properties are unchecked.", "properties": {"barrier for holes": {"bar": "missed, with an error in a change of 0.63 eV, where 0.5 was allowed and predicting no change gives 1.03", "least_change_taken_as_resolved": "0.65 eV"}}, "failed": {"barrier for electrons": "an error in a change of 1.63 eV, against a bar of 0.50 and 1.60 for predicting no change"}}, "known_limit": "Against 12 measured cases on GaN and SiC, ten of this method's conduction edges were within about 0.8 eV, as often high as low. MgO's was about 3 eV too low, and that of an oxide of Al and Ti 1.5 eV too high. So a change in the barrier for electrons between insulators was no better than predicting none.", "caveats": ["By our own rule, a cell is partly crystallised if its cations' strongest Bragg peak is over half a perfect crystal's. Glassy ones have 0.15 to 0.4 of it, and some lie between.", "The hybrid's gaps of these glasses can miss those of real films by about 2 eV either way. Silica's is 9.9 eV against a measured 8.9 (Afanas'ev and Stesmans, 2000), and MgO's barriers on GaN are 2.3 eV for holes and 0.1 for electrons, against a measured 1.2 and 2.8 (Supardan and colleagues, 2019)."], "why_null": "On GaN, this method put the conduction edge about 3 eV too low for MgO, and 1.5 eV too high for an oxide of Al and Ti, so it gives no barrier for electrons for insulators like those.", "against_photoemission": "This very pair wasn't compared. In the check's Al₀.₆₄Ti₀.₃₆O₁.₆₈ on GaN, the insulator's conduction edge over the channel's valence edge is 1.55 eV above one group's measured value, and the barrier for holes is 0.66 eV above one group's measured value. This design may miss by another amount.", "quench_ps": 13.8, "partly_crystallised": false, "strongest_bragg_peak_of_the_cations": 0.208, "barriers_ev": {"electrons": null, "holes": 1.094}, "r2scan_gap_at_one_k_point_ev": 2.009, "largest_force_left_ev_angstrom": 0.083, "structure_from_learned_potential": {"lattice_angstrom": [[9.567, 5.524, 0.0], [-9.567, 5.524, 0.0], [0.0, 0.0, 48.241]], "sites_fractional": [["Ga", 0.0018, 0.4994, 0.5814], ["Ga", 0.1615, 0.8334, 0.5815], ["Ga", 0.9988, 0.002, 0.5805], ["Ga", 0.1658, 0.3366, 0.5821], ["Ga", 0.3354, 0.6725, 0.5813], ["Ga", 0.335, 0.1659, 0.5824], ["Ga", 0.5005, 0.5028, 0.5819], ["Ga", 0.6683, 0.834, 0.5788], ["Ga", 0.5023, 0.9994, 0.5785], ["Ga", 0.6696, 0.3353, 0.5825], ["Ga", 0.8333, 0.6685, 0.5822], ["Ga", 0.8355, 0.1705, 0.5834], ["N", 0.1669, 0.6689, 0.5683], ["N", 0.3311, 0.9978, 0.5682], ["N", 0.1698, 0.1706, 0.5694], ["N", 0.3334, 0.5035, 0.569], ["N", 0.5003, 0.8329, 0.5666], ["N", 0.4999, 0.335, 0.5689], ["N", 0.667, 0.665, 0.5676], ["N", 0.8339, 0.0036, 0.5681], ["N", 0.6698, 0.1686, 0.5677], ["N", 0.8358, 0.5027, 0.5693], ["N", 0.9975, 0.834, 0.5676], ["N", 0.0021, 0.3352, 0.5676], ["Ga", 0.1666, 0.6668, 0.5279], ["Ga", 0.3325, 0.9995, 0.5277], ["Ga", 0.1676, 0.1677, 0.5283], ["Ga", 0.3333, 0.5004, 0.5282], ["Ga", 0.4996, 0.8328, 0.5268], ["Ga", 0.5002, 0.3335, 0.5284], ["Ga", 0.6668, 0.6658, 0.5276], ["Ga", 0.8337, 0.0014, 0.5278], ["Ga", 0.6683, 0.1677, 0.5278], ["Ga", 0.8337, 0.5003, 0.5284], ["Ga", 0.9994, 0.8329, 0.5276], ["Ga", 0.0001, 0.3334, 0.5278], ["N", 0.0, 0.5, 0.5145], ["N", 0.1667, 0.8333, 0.5145], ["N", 0.0, 0.0, 0.5145], ["N", 0.1667, 0.3333, 0.5145], ["N", 0.3333, 0.6667, 0.5145], ["N", 0.3333, 0.1667, 0.5145], ["N", 0.5, 0.5, 0.5145], ["N", 0.6667, 0.8333, 0.5145], ["N", 0.5, 0.0, 0.5145], ["N", 0.6667, 0.3333, 0.5145], ["N", 0.8333, 0.6667, 0.5145], ["N", 0.8333, 0.1667, 0.5145], ["Ga", 0.0, 0.5, 0.4739], ["Ga", 0.1667, 0.8333, 0.4739], ["Ga", 0.0, 0.0, 0.4739], ["Ga", 0.1667, 0.3333, 0.4739], ["Ga", 0.3333, 0.6667, 0.4739], ["Ga", 0.3333, 0.1667, 0.4739], ["Ga", 0.5, 0.5, 0.4739], ["Ga", 0.6667, 0.8333, 0.4739], ["Ga", 0.5, 0.0, 0.4739], ["Ga", 0.6667, 0.3333, 0.4739], ["Ga", 0.8333, 0.6667, 0.4739], ["Ga", 0.8333, 0.1667, 0.4739], ["N", 0.1667, 0.6667, 0.4607], ["N", 0.3333, 1.0, 0.4607], ["N", 0.1667, 0.1667, 0.4607], ["N", 0.3333, 0.5, 0.4607], ["N", 0.5, 0.8333, 0.4607], ["N", 0.5, 0.3333, 0.4607], ["N", 0.6667, 0.6667, 0.4607], ["N", 0.8333, 1.0, 0.4607], ["N", 0.6667, 0.1667, 0.4607], ["N", 0.8333, 0.5, 0.4607], ["N", 0.0, 0.8333, 0.4607], ["N", 1.0, 0.3333, 0.4607], ["Ga", 0.1667, 0.6667, 0.4201], ["Ga", 0.3333, 1.0, 0.4201], ["Ga", 0.1667, 0.1667, 0.4201], ["Ga", 0.3333, 0.5, 0.4201], ["Ga", 0.5, 0.8333, 0.4201], ["Ga", 0.5, 0.3333, 0.4201], ["Ga", 0.6667, 0.6667, 0.4201], ["Ga", 0.8333, 1.0, 0.4201], ["Ga", 0.6667, 0.1667, 0.4201], ["Ga", 0.8333, 0.5, 0.4201], ["Ga", 0.0, 0.8333, 0.4201], ["Ga", 1.0, 0.3333, 0.4201], ["N", 0.0, 0.5, 0.4068], ["N", 0.1667, 0.8333, 0.4068], ["N", 0.0, 0.0, 0.4068], ["N", 0.1667, 0.3333, 0.4068], ["N", 0.3333, 0.6667, 0.4068], ["N", 0.3333, 0.1667, 0.4068], ["N", 0.5, 0.5, 0.4068], ["N", 0.6667, 0.8333, 0.4068], ["N", 0.5, 0.0, 0.4068], ["N", 0.6667, 0.3333, 0.4068], ["N", 0.8333, 0.6667, 0.4068], ["N", 0.8333, 0.1667, 0.4068], ["Ga", 0.0, 0.5, 0.3663], ["Ga", 0.1667, 0.8333, 0.3663], ["Ga", 0.0, 0.0, 0.3663], ["Ga", 0.1667, 0.3333, 0.3663], ["Ga", 0.3333, 0.6667, 0.3663], ["Ga", 0.3333, 0.1667, 0.3663], ["Ga", 0.5, 0.5, 0.3663], ["Ga", 0.6667, 0.8333, 0.3663], ["Ga", 0.5, 0.0, 0.3663], ["Ga", 0.6667, 0.3333, 0.3663], ["Ga", 0.8333, 0.6667, 0.3663], ["Ga", 0.8333, 0.1667, 0.3663], ["N", 0.1667, 0.6667, 0.353], ["N", 0.3333, 1.0, 0.353], ["N", 0.1667, 0.1667, 0.353], ["N", 0.3333, 0.5, 0.353], ["N", 0.5, 0.8333, 0.353], ["N", 0.5, 0.3333, 0.353], ["N", 0.6667, 0.6667, 0.353], ["N", 0.8333, 1.0, 0.353], ["N", 0.6667, 0.1667, 0.353], ["N", 0.8333, 0.5, 0.353], ["N", 0.0, 0.8333, 0.353], ["N", 1.0, 0.3333, 0.353], ["H", 0.3333, 1.0, 0.3319], ["H", 0.1667, 0.1667, 0.3319], ["H", 0.3333, 0.5, 0.3319], ["H", 0.5, 0.8333, 0.3319], ["H", 0.6667, 0.6667, 0.3319], ["H", 0.6667, 0.1667, 0.3319], ["H", 0.8333, 0.5, 0.3319], ["H", 0.0, 0.8333, 0.3319], ["H", 1.0, 0.3333, 0.3319], ["Ga", 0.9973, 0.5042, 0.9991], ["Ga", 0.1665, 0.8336, 0.0018], ["Ga", 0.0018, 0.0002, 0.0023], ["Ga", 0.162, 0.3312, 0.0], ["Ga", 0.3313, 0.6619, 0.0015], ["Ga", 0.3328, 0.1641, 0.001], ["Ga", 0.4922, 0.4929, 0.9991], ["Ga", 0.6675, 0.8325, 0.0011], ["Ga", 0.4976, 0.9974, 0.0007], ["Ga", 0.6656, 0.3376, 0.9992], ["Ga", 0.831, 0.6683, 0.9986], ["Ga", 0.832, 0.1662, 0.0001], ["N", 0.1674, 0.6667, 0.0133], ["N", 0.3325, 0.9981, 0.0142], ["N", 0.169, 0.169, 0.014], ["N", 0.3296, 0.4959, 0.0138], ["N", 0.4996, 0.8313, 0.0135], ["N", 0.4962, 0.3318, 0.014], ["N", 0.6616, 0.6609, 0.0119], ["N", 0.8321, 0.9986, 0.014], ["N", 0.6642, 0.1669, 0.012], ["N", 0.8325, 0.5038, 0.0131], ["N", 0.998, 0.8309, 0.0138], ["N", 0.9972, 0.3371, 0.0128], ["Ga", 0.1665, 0.6661, 0.0539], ["Ga", 0.3334, 0.0001, 0.0544], ["Ga", 0.1678, 0.1678, 0.0542], ["Ga", 0.3332, 0.4989, 0.054], ["Ga", 0.5, 0.8331, 0.0541], ["Ga", 0.4997, 0.3334, 0.0538], ["Ga", 0.6661, 0.6651, 0.0533], ["Ga", 0.8331, 0.0001, 0.0542], ["Ga", 0.6666, 0.1673, 0.0533], ["Ga", 0.8334, 0.5007, 0.0534], ["Ga", 0.9993, 0.8324, 0.0542], ["Ga", 1.0, 0.3344, 0.0535], ["N", 0.0, 0.5, 0.0671], ["N", 0.1667, 0.8333, 0.0671], ["N", 0.0, 0.0, 0.0671], ["N", 0.1667, 0.3333, 0.0671], ["N", 0.3333, 0.6667, 0.0671], ["N", 0.3333, 0.1667, 0.0671], ["N", 0.5, 0.5, 0.0671], ["N", 0.6667, 0.8333, 0.0671], ["N", 0.5, 0.0, 0.0671], ["N", 0.6667, 0.3333, 0.0671], ["N", 0.8333, 0.6667, 0.0671], ["N", 0.8333, 0.1667, 0.0671], ["Ga", 0.0, 0.5, 0.1077], ["Ga", 0.1667, 0.8333, 0.1077], ["Ga", 0.0, 0.0, 0.1077], ["Ga", 0.1667, 0.3333, 0.1077], ["Ga", 0.3333, 0.6667, 0.1077], ["Ga", 0.3333, 0.1667, 0.1077], ["Ga", 0.5, 0.5, 0.1077], ["Ga", 0.6667, 0.8333, 0.1077], ["Ga", 0.5, 0.0, 0.1077], ["Ga", 0.6667, 0.3333, 0.1077], ["Ga", 0.8333, 0.6667, 0.1077], ["Ga", 0.8333, 0.1667, 0.1077], ["N", 0.1667, 0.6667, 0.1209], ["N", 0.3333, 1.0, 0.1209], ["N", 0.1667, 0.1667, 0.1209], ["N", 0.3333, 0.5, 0.1209], ["N", 0.5, 0.8333, 0.1209], ["N", 0.5, 0.3333, 0.1209], ["N", 0.6667, 0.6667, 0.1209], ["N", 0.8333, 1.0, 0.1209], ["N", 0.6667, 0.1667, 0.1209], ["N", 0.8333, 0.5, 0.1209], ["N", 0.0, 0.8333, 0.1209], ["N", 1.0, 0.3333, 0.1209], ["Ga", 0.1667, 0.6667, 0.1615], ["Ga", 0.3333, 1.0, 0.1615], ["Ga", 0.1667, 0.1667, 0.1615], ["Ga", 0.3333, 0.5, 0.1615], ["Ga", 0.5, 0.8333, 0.1615], ["Ga", 0.5, 0.3333, 0.1615], ["Ga", 0.6667, 0.6667, 0.1615], ["Ga", 0.8333, 1.0, 0.1615], ["Ga", 0.6667, 0.1667, 0.1615], ["Ga", 0.8333, 0.5, 0.1615], ["Ga", 0.0, 0.8333, 0.1615], ["Ga", 1.0, 0.3333, 0.1615], ["N", 0.0, 0.5, 0.1748], ["N", 0.1667, 0.8333, 0.1748], ["N", 0.0, 0.0, 0.1748], ["N", 0.1667, 0.3333, 0.1748], ["N", 0.3333, 0.6667, 0.1748], ["N", 0.3333, 0.1667, 0.1748], ["N", 0.5, 0.5, 0.1748], ["N", 0.6667, 0.8333, 0.1748], ["N", 0.5, 0.0, 0.1748], ["N", 0.6667, 0.3333, 0.1748], ["N", 0.8333, 0.6667, 0.1748], ["N", 0.8333, 0.1667, 0.1748], ["Ga", 0.0, 0.5, 0.2154], ["Ga", 0.1667, 0.8333, 0.2154], ["Ga", 0.0, 0.0, 0.2154], ["Ga", 0.1667, 0.3333, 0.2154], ["Ga", 0.3333, 0.6667, 0.2154], ["Ga", 0.3333, 0.1667, 0.2154], ["Ga", 0.5, 0.5, 0.2154], ["Ga", 0.6667, 0.8333, 0.2154], ["Ga", 0.5, 0.0, 0.2154], ["Ga", 0.6667, 0.3333, 0.2154], ["Ga", 0.8333, 0.6667, 0.2154], ["Ga", 0.8333, 0.1667, 0.2154], ["N", 0.1667, 0.6667, 0.2286], ["N", 0.3333, 1.0, 0.2286], ["N", 0.1667, 0.1667, 0.2286], ["N", 0.3333, 0.5, 0.2286], ["N", 0.5, 0.8333, 0.2286], ["N", 0.5, 0.3333, 0.2286], ["N", 0.6667, 0.6667, 0.2286], ["N", 0.8333, 1.0, 0.2286], ["N", 0.6667, 0.1667, 0.2286], ["N", 0.8333, 0.5, 0.2286], ["N", 0.0, 0.8333, 0.2286], ["N", 1.0, 0.3333, 0.2286], ["H", 0.3333, 1.0, 0.2498], ["H", 0.1667, 0.1667, 0.2498], ["H", 0.3333, 0.5, 0.2498], ["H", 0.5, 0.8333, 0.2498], ["H", 0.6667, 0.6667, 0.2498], ["H", 0.6667, 0.1667, 0.2498], ["H", 0.8333, 0.5, 0.2498], ["H", 0.0, 0.8333, 0.2498], ["H", 1.0, 0.3333, 0.2498], ["Al", 0.6399, 0.6202, 0.8817], ["Al", 0.2911, 0.5121, 0.7385], ["O", 0.6402, 0.5619, 0.799], ["O", 0.9013, 0.0736, 0.697], ["O", 0.7588, 0.9631, 0.8642], ["O", 0.6416, 0.8139, 0.6162], ["O", 0.0176, 0.2552, 0.8649], ["O", 0.1358, 0.1734, 0.8244], ["O", 0.4596, 0.9483, 0.9626], ["O", 0.2841, 0.4978, 0.9086], ["Al", 0.4958, 0.3261, 0.9489], ["Al", 0.7653, 0.8001, 0.9379], ["O", 0.7442, 0.7012, 0.8506], ["O", 0.8601, 0.7324, 0.9599], ["O", 0.6381, 0.8149, 0.8106], ["O", 0.2964, 0.6507, 0.7157], ["O", 0.8831, 0.4634, 0.7771], ["O", 0.3529, 0.6477, 0.9629], ["O", 0.4909, 0.5172, 0.6205], ["Ti", 0.2085, 0.8361, 0.886], ["O", 0.0381, 0.5037, 0.6195], ["Al", 0.4223, 0.9636, 0.7716], ["O", 0.4403, 0.4482, 0.9603], ["O", 0.3659, 0.0005, 0.8049], ["O", 0.5225, 0.6775, 0.8697], ["O", 0.1737, 0.3591, 0.6213], ["Ti", 0.0016, 0.8663, 0.6413], ["O", 0.8357, 0.8226, 0.6633], ["O", 0.0038, 0.5266, 0.7181], ["Ti", 0.6893, 0.0089, 0.8028], ["Al", 0.3052, 0.4819, 0.9462], ["O", 0.8205, 0.6808, 0.6207], ["O", 0.4656, 0.33, 0.7674], ["O", 0.1551, 0.3748, 0.717], ["O", 0.8544, 0.1628, 0.9627], ["O", 0.431, 0.2782, 0.7092], ["Al", 0.1643, 0.6732, 0.6326], ["O", 0.2741, 0.7228, 0.8778], ["O", 0.1344, 0.6494, 0.6675], ["O", 0.3731, 0.7922, 0.7788], ["Ti", 0.9843, 0.1392, 0.9458], ["O", 0.0107, 0.351, 0.6731], ["O", 0.0597, 0.2115, 0.9116], ["O", 0.8771, 0.1993, 0.6195], ["O", 0.3749, 0.0424, 0.7474], ["Ti", 0.2709, 0.6187, 0.7925], ["O", 0.1429, 0.6858, 0.8081], ["O", 0.646, 0.2893, 0.7484], ["Al", 0.9782, 0.4394, 0.7498], ["O", 0.312, 0.9643, 0.9118], ["O", 0.4482, 0.5396, 0.717], ["O", 0.1459, 0.9779, 0.6631], ["Al", 0.5262, 0.1569, 0.63], ["O", 0.4918, 0.7954, 0.9157], ["O", 0.119, 0.796, 0.6195], ["Ti", 0.0301, 0.2515, 0.8261], ["O", 0.1553, 0.3378, 0.9613], ["Ti", 0.5235, 0.85, 0.6377], ["Al", 0.6998, 0.1658, 0.7404], ["Al", 0.4932, 0.814, 0.9498], ["O", 0.9988, 0.5643, 0.9627], ["O", 0.8657, 0.5353, 0.8315], ["Al", 0.9827, 0.5235, 0.808], ["O", 0.4447, 0.1543, 0.8578], ["O", 0.6552, 0.3778, 0.9637], ["O", 0.0096, 0.9893, 0.6179], ["Al", 0.0975, 0.0062, 0.8373], ["O", 0.5194, 0.0019, 0.6172], ["O", 0.6114, 0.5222, 0.6701], ["Ti", 0.4445, 0.4209, 0.6901], ["Ti", 0.455, 0.6975, 0.694], ["O", 0.8704, 0.1281, 0.8071], ["O", 0.5784, 0.7409, 0.6615], ["O", 0.66, 0.3127, 0.6194], ["O", 0.8607, 0.9689, 0.9213], ["O", 0.151, 0.4992, 0.763], ["Al", 0.986, 0.2506, 0.7054], ["Al", 0.6587, 0.8043, 0.8472], ["O", 0.3354, 0.7123, 0.6199], ["Ti", 0.4417, 0.2859, 0.8782], ["Al", 0.5283, 0.0151, 0.6821], ["Al", 0.5207, 0.6321, 0.7956], ["O", 0.3272, 0.292, 0.6605], ["O", 0.192, 0.909, 0.8521], ["Al", 0.3907, 0.6757, 0.8916], ["O", 0.0619, 0.9003, 0.8089], ["O", 0.62, 0.0471, 0.7703], ["Al", 0.4589, 0.2154, 0.7397], ["O", 0.0305, 0.0331, 0.9653], ["O", 0.3798, 0.5985, 0.818], ["Ti", 0.7083, 0.5321, 0.8331], ["O", 0.6274, 0.8314, 0.7089], ["O", 0.1719, 0.8542, 0.9625], ["O", 0.4067, 0.5781, 0.7676], ["O", 0.6933, 0.6668, 0.9144], ["Al", 0.1721, 0.3369, 0.8882], ["O", 0.6013, 0.4564, 0.8667], ["O", 0.3706, 0.1527, 0.963], ["O", 0.4737, 0.293, 0.9142], ["Ti", 0.0087, 0.7087, 0.9449], ["Al", 0.3052, 0.124, 0.6558], ["Ti", 0.6696, 0.6551, 0.6435], ["Al", 0.008, 0.3414, 0.636], ["Ti", 0.9167, 0.0554, 0.8846], ["O", 0.8843, 0.2603, 0.7358], ["Al", 0.334, 0.9904, 0.9472], ["O", 0.2956, 0.3083, 0.8726], ["O", 0.344, 0.527, 0.6699], ["O", 0.6104, 0.0584, 0.8279], ["Ti", 0.1277, 0.5363, 0.6939], ["Ti", 0.7559, 0.9253, 0.6818], ["O", 0.0163, 0.9927, 0.8696], ["Al", 0.1914, 0.8607, 0.8153], ["O", 0.6066, 0.3107, 0.813], ["O", 0.3604, 0.1429, 0.6197], ["O", 0.0482, 0.7297, 0.9089], ["O", 0.6648, 0.0067, 0.6614], ["Al", 0.5011, 0.1316, 0.826], ["O", 0.4202, 0.834, 0.673], ["O", 0.0694, 0.4269, 0.8156], ["O", 0.4601, 0.1105, 0.6643], ["Al", 0.331, 0.4291, 0.6401], ["O", 0.6522, 0.8233, 0.9623], ["O", 0.6031, 0.0838, 0.7125], ["Ti", 0.6348, 0.3924, 0.7789]]}, "structure_after_r2scan": {"lattice_angstrom": [[9.567, 5.524, 0.0], [-9.567, 5.524, 0.0], [0.0, 0.0, 48.241]], "sites_fractional": [["Ga", 0.0022, 0.4986, 0.5816], ["Ga", 0.1619, 0.8325, 0.5815], ["Ga", 0.9998, 0.0015, 0.5806], ["Ga", 0.167, 0.3363, 0.5823], ["Ga", 0.3355, 0.6719, 0.5814], ["Ga", 0.3361, 0.1653, 0.5825], ["Ga", 0.5011, 0.5025, 0.5822], ["Ga", 0.6687, 0.8334, 0.5792], ["Ga", 0.5031, 0.999, 0.5787], ["Ga", 0.6701, 0.3347, 0.5824], ["Ga", 0.8339, 0.6681, 0.5823], ["Ga", 0.8368, 0.1705, 0.5835], ["N", 0.1673, 0.6683, 0.5683], ["N", 0.3319, 0.9973, 0.5684], ["N", 0.1708, 0.1703, 0.5696], ["N", 0.3342, 0.5034, 0.5691], ["N", 0.5008, 0.8324, 0.5668], ["N", 0.5004, 0.3349, 0.569], ["N", 0.6674, 0.6647, 0.5678], ["N", 0.8346, 0.003, 0.5683], ["N", 0.6705, 0.168, 0.5678], ["N", 0.8366, 0.5023, 0.5694], ["N", 0.9983, 0.8337, 0.5677], ["N", 0.0034, 0.3351, 0.5677], ["Ga", 0.1666, 0.6668, 0.528], ["Ga", 0.3325, 0.9995, 0.5279], ["Ga", 0.1678, 0.1678, 0.5284], ["Ga", 0.3334, 0.5004, 0.5283], ["Ga", 0.4997, 0.8328, 0.527], ["Ga", 0.5002, 0.3337, 0.5285], ["Ga", 0.6668, 0.6657, 0.5277], ["Ga", 0.8337, 0.0014, 0.5279], ["Ga", 0.6684, 0.1676, 0.5279], ["Ga", 0.8338, 0.5004, 0.5285], ["Ga", 0.9995, 0.8329, 0.5277], ["Ga", 0.0003, 0.3334, 0.5279], ["N", 0.0, 0.5, 0.5145], ["N", 0.1667, 0.8333, 0.5145], ["N", 0.0, 0.0, 0.5145], ["N", 0.1667, 0.3333, 0.5145], ["N", 0.3333, 0.6667, 0.5145], ["N", 0.3333, 0.1667, 0.5145], ["N", 0.5, 0.5, 0.5145], ["N", 0.6667, 0.8333, 0.5145], ["N", 0.5, 0.0, 0.5145], ["N", 0.6667, 0.3333, 0.5145], ["N", 0.8333, 0.6667, 0.5145], ["N", 0.8333, 0.1667, 0.5145], ["Ga", 0.0, 0.5, 0.4739], ["Ga", 0.1667, 0.8333, 0.4739], ["Ga", 0.0, 0.0, 0.4739], ["Ga", 0.1667, 0.3333, 0.4739], ["Ga", 0.3333, 0.6667, 0.4739], ["Ga", 0.3333, 0.1667, 0.4739], ["Ga", 0.5, 0.5, 0.4739], ["Ga", 0.6667, 0.8333, 0.4739], ["Ga", 0.5, 0.0, 0.4739], ["Ga", 0.6667, 0.3333, 0.4739], ["Ga", 0.8333, 0.6667, 0.4739], ["Ga", 0.8333, 0.1667, 0.4739], ["N", 0.1667, 0.6667, 0.4607], ["N", 0.3333, 1.0, 0.4607], ["N", 0.1667, 0.1667, 0.4607], ["N", 0.3333, 0.5, 0.4607], ["N", 0.5, 0.8333, 0.4607], ["N", 0.5, 0.3333, 0.4607], ["N", 0.6667, 0.6667, 0.4607], ["N", 0.8333, 1.0, 0.4607], ["N", 0.6667, 0.1667, 0.4607], ["N", 0.8333, 0.5, 0.4607], ["N", 0.0, 0.8333, 0.4607], ["N", 1.0, 0.3333, 0.4607], ["Ga", 0.1667, 0.6667, 0.4201], ["Ga", 0.3333, 1.0, 0.4201], ["Ga", 0.1667, 0.1667, 0.4201], ["Ga", 0.3333, 0.5, 0.4201], ["Ga", 0.5, 0.8333, 0.4201], ["Ga", 0.5, 0.3333, 0.4201], ["Ga", 0.6667, 0.6667, 0.4201], ["Ga", 0.8333, 1.0, 0.4201], ["Ga", 0.6667, 0.1667, 0.4201], ["Ga", 0.8333, 0.5, 0.4201], ["Ga", 0.0, 0.8333, 0.4201], ["Ga", 1.0, 0.3333, 0.4201], ["N", 0.0, 0.5, 0.4068], ["N", 0.1667, 0.8333, 0.4068], ["N", 0.0, 0.0, 0.4068], ["N", 0.1667, 0.3333, 0.4068], ["N", 0.3333, 0.6667, 0.4068], ["N", 0.3333, 0.1667, 0.4068], ["N", 0.5, 0.5, 0.4068], ["N", 0.6667, 0.8333, 0.4068], ["N", 0.5, 0.0, 0.4068], ["N", 0.6667, 0.3333, 0.4068], ["N", 0.8333, 0.6667, 0.4068], ["N", 0.8333, 0.1667, 0.4068], ["Ga", 0.0, 0.5, 0.3663], ["Ga", 0.1667, 0.8333, 0.3663], ["Ga", 0.0, 0.0, 0.3663], ["Ga", 0.1667, 0.3333, 0.3663], ["Ga", 0.3333, 0.6667, 0.3663], ["Ga", 0.3333, 0.1667, 0.3663], ["Ga", 0.5, 0.5, 0.3663], ["Ga", 0.6667, 0.8333, 0.3663], ["Ga", 0.5, 0.0, 0.3663], ["Ga", 0.6667, 0.3333, 0.3663], ["Ga", 0.8333, 0.6667, 0.3663], ["Ga", 0.8333, 0.1667, 0.3663], ["N", 0.1667, 0.6667, 0.353], ["N", 0.3333, 1.0, 0.353], ["N", 0.1667, 0.1667, 0.353], ["N", 0.3333, 0.5, 0.353], ["N", 0.5, 0.8333, 0.353], ["N", 0.5, 0.3333, 0.353], ["N", 0.6667, 0.6667, 0.353], ["N", 0.8333, 1.0, 0.353], ["N", 0.6667, 0.1667, 0.353], ["N", 0.8333, 0.5, 0.353], ["N", 0.0, 0.8333, 0.353], ["N", 1.0, 0.3333, 0.353], ["H", 0.3333, 1.0, 0.3319], ["H", 0.1667, 0.1667, 0.3319], ["H", 0.3333, 0.5, 0.3319], ["H", 0.5, 0.8333, 0.3319], ["H", 0.6667, 0.6667, 0.3319], ["H", 0.6667, 0.1667, 0.3319], ["H", 0.8333, 0.5, 0.3319], ["H", 0.0, 0.8333, 0.3319], ["H", 1.0, 0.3333, 0.3319], ["Ga", 0.9978, 0.5041, 0.9988], ["Ga", 0.1665, 0.8333, 0.0017], ["Ga", 0.0025, 0.0005, 0.0022], ["Ga", 0.1623, 0.3311, 1.0], ["Ga", 0.3316, 0.6616, 0.0013], ["Ga", 0.3332, 0.1637, 0.001], ["Ga", 0.492, 0.4924, 0.9991], ["Ga", 0.6678, 0.8323, 0.001], ["Ga", 0.4978, 0.9971, 0.0006], ["Ga", 0.6663, 0.3378, 0.999], ["Ga", 0.8313, 0.6686, 0.9986], ["Ga", 0.8327, 0.1661, 0.9997], ["N", 0.1678, 0.6666, 0.0132], ["N", 0.3329, 0.9979, 0.0142], ["N", 0.1698, 0.1693, 0.014], ["N", 0.3301, 0.496, 0.0138], ["N", 0.4999, 0.8312, 0.0135], ["N", 0.4967, 0.3317, 0.0139], ["N", 0.6619, 0.6609, 0.0119], ["N", 0.8327, 0.9986, 0.0139], ["N", 0.6648, 0.1667, 0.0119], ["N", 0.8332, 0.5041, 0.013], ["N", 0.9987, 0.8311, 0.0139], ["N", 0.9976, 0.3369, 0.0127], ["Ga", 0.1665, 0.6661, 0.0538], ["Ga", 0.3334, 0.0001, 0.0544], ["Ga", 0.168, 0.1679, 0.0541], ["Ga", 0.3331, 0.4989, 0.054], ["Ga", 0.5, 0.8331, 0.054], ["Ga", 0.4997, 0.3335, 0.0538], ["Ga", 0.666, 0.6651, 0.0533], ["Ga", 0.8332, 0.0001, 0.0541], ["Ga", 0.6666, 0.1673, 0.0532], ["Ga", 0.8334, 0.5008, 0.0533], ["Ga", 0.9993, 0.8325, 0.0541], ["Ga", 0.9999, 0.3344, 0.0534], ["N", 0.0, 0.5, 0.0671], ["N", 0.1667, 0.8333, 0.0671], ["N", 0.0, 0.0, 0.0671], ["N", 0.1667, 0.3333, 0.0671], ["N", 0.3333, 0.6667, 0.0671], ["N", 0.3333, 0.1667, 0.0671], ["N", 0.5, 0.5, 0.0671], ["N", 0.6667, 0.8333, 0.0671], ["N", 0.5, 0.0, 0.0671], ["N", 0.6667, 0.3333, 0.0671], ["N", 0.8333, 0.6667, 0.0671], ["N", 0.8333, 0.1667, 0.0671], ["Ga", 0.0, 0.5, 0.1077], ["Ga", 0.1667, 0.8333, 0.1077], ["Ga", 0.0, 0.0, 0.1077], ["Ga", 0.1667, 0.3333, 0.1077], ["Ga", 0.3333, 0.6667, 0.1077], ["Ga", 0.3333, 0.1667, 0.1077], ["Ga", 0.5, 0.5, 0.1077], ["Ga", 0.6667, 0.8333, 0.1077], ["Ga", 0.5, 0.0, 0.1077], ["Ga", 0.6667, 0.3333, 0.1077], ["Ga", 0.8333, 0.6667, 0.1077], ["Ga", 0.8333, 0.1667, 0.1077], ["N", 0.1667, 0.6667, 0.1209], ["N", 0.3333, 1.0, 0.1209], ["N", 0.1667, 0.1667, 0.1209], ["N", 0.3333, 0.5, 0.1209], ["N", 0.5, 0.8333, 0.1209], ["N", 0.5, 0.3333, 0.1209], ["N", 0.6667, 0.6667, 0.1209], ["N", 0.8333, 1.0, 0.1209], ["N", 0.6667, 0.1667, 0.1209], ["N", 0.8333, 0.5, 0.1209], ["N", 0.0, 0.8333, 0.1209], ["N", 1.0, 0.3333, 0.1209], ["Ga", 0.1667, 0.6667, 0.1615], ["Ga", 0.3333, 1.0, 0.1615], ["Ga", 0.1667, 0.1667, 0.1615], ["Ga", 0.3333, 0.5, 0.1615], ["Ga", 0.5, 0.8333, 0.1615], ["Ga", 0.5, 0.3333, 0.1615], ["Ga", 0.6667, 0.6667, 0.1615], ["Ga", 0.8333, 1.0, 0.1615], ["Ga", 0.6667, 0.1667, 0.1615], ["Ga", 0.8333, 0.5, 0.1615], ["Ga", 0.0, 0.8333, 0.1615], ["Ga", 1.0, 0.3333, 0.1615], ["N", 0.0, 0.5, 0.1748], ["N", 0.1667, 0.8333, 0.1748], ["N", 0.0, 0.0, 0.1748], ["N", 0.1667, 0.3333, 0.1748], ["N", 0.3333, 0.6667, 0.1748], ["N", 0.3333, 0.1667, 0.1748], ["N", 0.5, 0.5, 0.1748], ["N", 0.6667, 0.8333, 0.1748], ["N", 0.5, 0.0, 0.1748], ["N", 0.6667, 0.3333, 0.1748], ["N", 0.8333, 0.6667, 0.1748], ["N", 0.8333, 0.1667, 0.1748], ["Ga", 0.0, 0.5, 0.2154], ["Ga", 0.1667, 0.8333, 0.2154], ["Ga", 0.0, 0.0, 0.2154], ["Ga", 0.1667, 0.3333, 0.2154], ["Ga", 0.3333, 0.6667, 0.2154], ["Ga", 0.3333, 0.1667, 0.2154], ["Ga", 0.5, 0.5, 0.2154], ["Ga", 0.6667, 0.8333, 0.2154], ["Ga", 0.5, 0.0, 0.2154], ["Ga", 0.6667, 0.3333, 0.2154], ["Ga", 0.8333, 0.6667, 0.2154], ["Ga", 0.8333, 0.1667, 0.2154], ["N", 0.1667, 0.6667, 0.2286], ["N", 0.3333, 1.0, 0.2286], ["N", 0.1667, 0.1667, 0.2286], ["N", 0.3333, 0.5, 0.2286], ["N", 0.5, 0.8333, 0.2286], ["N", 0.5, 0.3333, 0.2286], ["N", 0.6667, 0.6667, 0.2286], ["N", 0.8333, 1.0, 0.2286], ["N", 0.6667, 0.1667, 0.2286], ["N", 0.8333, 0.5, 0.2286], ["N", 0.0, 0.8333, 0.2286], ["N", 1.0, 0.3333, 0.2286], ["H", 0.3333, 1.0, 0.2498], ["H", 0.1667, 0.1667, 0.2498], ["H", 0.3333, 0.5, 0.2498], ["H", 0.5, 0.8333, 0.2498], ["H", 0.6667, 0.6667, 0.2498], ["H", 0.6667, 0.1667, 0.2498], ["H", 0.8333, 0.5, 0.2498], ["H", 0.0, 0.8333, 0.2498], ["H", 1.0, 0.3333, 0.2498], ["Al", 0.6377, 0.6149, 0.8825], ["Al", 0.2964, 0.5114, 0.7389], ["O", 0.644, 0.5587, 0.8006], ["O", 0.9054, 0.0742, 0.697], ["O", 0.7622, 0.9615, 0.8643], ["O", 0.6426, 0.8121, 0.6166], ["O", 0.0181, 0.2517, 0.8654], ["O", 0.1404, 0.1732, 0.8249], ["O", 0.4594, 0.9473, 0.9625], ["O", 0.284, 0.496, 0.909], ["Al", 0.4951, 0.324, 0.9489], ["Al", 0.7647, 0.7984, 0.938], ["O", 0.7467, 0.6982, 0.852], ["O", 0.8603, 0.7321, 0.9601], ["O", 0.6409, 0.8107, 0.8114], ["O", 0.3002, 0.6486, 0.7163], ["O", 0.8883, 0.4635, 0.7778], ["O", 0.353, 0.6463, 0.9628], ["O", 0.4921, 0.5169, 0.6208], ["Ti", 0.2061, 0.8313, 0.8864], ["O", 0.0401, 0.5026, 0.6197], ["Al", 0.4283, 0.9613, 0.7723], ["O", 0.4397, 0.4463, 0.9605], ["O", 0.3719, 0.998, 0.8055], ["O", 0.5237, 0.6759, 0.8702], ["O", 0.1769, 0.3588, 0.6217], ["Ti", 0.0043, 0.8662, 0.6414], ["O", 0.8366, 0.8225, 0.6629], ["O", 0.0081, 0.523, 0.7183], ["Ti", 0.6925, 0.0045, 0.8033], ["Al", 0.3048, 0.4799, 0.9463], ["O", 0.8214, 0.6805, 0.6206], ["O", 0.4742, 0.3298, 0.7679], ["O", 0.1611, 0.3736, 0.7175], ["O", 0.8543, 0.1614, 0.9624], ["O", 0.4416, 0.2793, 0.7098], ["Al", 0.1651, 0.6719, 0.633], ["O", 0.2701, 0.7167, 0.8783], ["O", 0.1386, 0.6476, 0.6678], ["O", 0.3794, 0.79, 0.7795], ["Ti", 0.9841, 0.1364, 0.9457], ["O", 0.0166, 0.3495, 0.6735], ["O", 0.0652, 0.2084, 0.9119], ["O", 0.88, 0.1998, 0.6196], ["O", 0.3821, 0.0411, 0.7481], ["Ti", 0.2749, 0.6159, 0.7931], ["O", 0.1471, 0.6843, 0.8085], ["O", 0.6526, 0.2855, 0.7496], ["Al", 0.9827, 0.4386, 0.7503], ["O", 0.3107, 0.961, 0.9119], ["O", 0.454, 0.5405, 0.7174], ["O", 0.1489, 0.9768, 0.6632], ["Al", 0.5288, 0.1561, 0.6302], ["O", 0.4899, 0.7958, 0.9156], ["O", 0.1195, 0.7941, 0.6196], ["Ti", 0.0326, 0.2485, 0.8264], ["O", 0.1549, 0.3372, 0.9614], ["Ti", 0.5242, 0.8484, 0.6379], ["Al", 0.7064, 0.1631, 0.741], ["Al", 0.4926, 0.8128, 0.9497], ["O", 0.0003, 0.5621, 0.9623], ["O", 0.8719, 0.5347, 0.8327], ["Al", 0.9871, 0.5226, 0.8087], ["O", 0.4447, 0.1517, 0.8577], ["O", 0.6547, 0.3751, 0.9635], ["O", 0.0118, 0.9886, 0.6181], ["Al", 0.1017, 0.0052, 0.8374], ["O", 0.5209, 0.0006, 0.6174], ["O", 0.6129, 0.5235, 0.6705], ["Ti", 0.449, 0.4197, 0.6908], ["Ti", 0.4603, 0.6973, 0.6947], ["O", 0.8745, 0.1221, 0.8075], ["O", 0.579, 0.7406, 0.6617], ["O", 0.6614, 0.3119, 0.6193], ["O", 0.8616, 0.9668, 0.9217], ["O", 0.1561, 0.5007, 0.7633], ["Al", 0.9917, 0.2501, 0.706], ["Al", 0.6623, 0.8015, 0.8479], ["O", 0.3362, 0.7116, 0.6201], ["Ti", 0.4414, 0.2827, 0.8783], ["Al", 0.5338, 0.0162, 0.6824], ["Al", 0.5238, 0.6282, 0.7967], ["O", 0.3313, 0.2918, 0.661], ["O", 0.1935, 0.9048, 0.8526], ["Al", 0.3905, 0.6737, 0.8918], ["O", 0.0698, 0.9017, 0.8089], ["O", 0.626, 0.0428, 0.7706], ["Al", 0.4668, 0.2139, 0.7402], ["O", 0.0325, 0.0325, 0.9653], ["O", 0.3828, 0.5947, 0.8188], ["Ti", 0.7129, 0.5293, 0.8342], ["O", 0.6328, 0.8313, 0.7091], ["O", 0.1719, 0.8527, 0.9626], ["O", 0.4106, 0.5737, 0.7686], ["O", 0.6896, 0.6621, 0.9152], ["Al", 0.173, 0.3344, 0.8883], ["O", 0.6019, 0.4528, 0.8673], ["O", 0.3699, 0.1508, 0.963], ["O", 0.4717, 0.2893, 0.9143], ["Ti", 0.0084, 0.7072, 0.9451], ["Al", 0.3081, 0.1233, 0.6558], ["Ti", 0.6715, 0.656, 0.6436], ["Al", 0.0111, 0.3406, 0.6364], ["Ti", 0.9191, 0.0536, 0.8847], ["O", 0.8908, 0.259, 0.7367], ["Al", 0.3331, 0.9884, 0.9471], ["O", 0.2992, 0.3116, 0.8724], ["O", 0.3449, 0.5255, 0.6707], ["O", 0.6157, 0.0563, 0.8284], ["Ti", 0.1335, 0.5346, 0.6942], ["Ti", 0.7599, 0.9255, 0.6817], ["O", 0.0206, 0.9927, 0.8697], ["Al", 0.1968, 0.8595, 0.8157], ["O", 0.614, 0.3084, 0.8137], ["O", 0.363, 0.1423, 0.6199], ["O", 0.0442, 0.7265, 0.909], ["O", 0.6682, 0.006, 0.6615], ["Al", 0.5069, 0.1304, 0.8265], ["O", 0.4248, 0.8346, 0.6737], ["O", 0.0721, 0.4241, 0.816], ["O", 0.463, 0.109, 0.6644], ["Al", 0.3335, 0.4289, 0.6409], ["O", 0.6515, 0.8223, 0.9622], ["O", 0.6121, 0.0864, 0.7125], ["Ti", 0.6424, 0.3912, 0.7796]]}, "definitions": "The barrier for holes is the channel's valence edge less the insulator's, and that for electrons is the insulator's conduction edge less the channel's. By our own rule, the glass's valence edge passes over one filled level for every 20 anions, which in oxides usually puts it 0.2 to 0.7 eV under the highest, and with nitrogen can put it further. Its conduction edge passes over up to as many empty levels that are spread over fewer than ten atoms.", "run_times": ["r²SCAN and HSE06 on the channel's crystal (4 atoms): 11 s on 16 vCPUs (Intel Xeon).", "melt, quench and vibrations of the glass with PET-MAD, 6 runs (116 atoms): 2,642 to 3,675 s each on 4 vCPUs (AMD EPYC).", "r²SCAN relaxation of the glass in the DFT code, 6 runs (116 atoms): 158 to 396 s each on 16 vCPUs (AMD EPYC, Intel Xeon).", "levels of the glass in the DFT code, once with HSE06 and twice with dielectric-dependent PBE0, 6 runs (116 atoms): 231 to 496 s each on 16 vCPUs (AMD EPYC, Intel Xeon).", "melt and quench of the insulator on the channel with PET-MAD, 10 runs (293 atoms): 660 to 1,867 s each on 16 vCPUs (AMD EPYC, Intel Xeon).", "r²SCAN relaxation of the stack in the DFT code, 10 runs (383 atoms): 359 to 759 s each on 16 vCPUs (AMD EPYC, Intel Xeon)."]}